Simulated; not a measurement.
{"formula": "Ba7Al4Sn9", "space_group": "Fmm2", "property": "band gap", "method": {"name": "HSE06, without phonons or spin–orbit coupling", "program": "dft", "known_error": "In our tests HSE06 closed several narrow gaps, of up to 0.3 eV, and an optical one of 0.75 eV. A zero can also be false where the real crystal has a lower symmetry."}, "values": {"band_gap_eV": 0.0, "band_gap_with_spin_orbit_eV": null}, "structure": {"cell": {"a": 10.708, "b": 27.691, "c": 9.283}, "sites": [["Ba", "4a", 0, 0, 0], ["Ba", "8b", 0.25, 0.25, 0.0973], ["Ba", "16e", 0.2265, 0.1038, 0.3532], ["Al", "8c", 0, 0.0584, 0.6417], ["Al", "8c", 0, 0.2008, 0.8581], ["Sn", "4a", 0, 0, 0.3922], ["Sn", "8c", 0, 0.1404, 0.0788], ["Sn", "8c", 0, 0.1538, 0.6136], ["Sn", "8c", 0, 0.2035, 0.338], ["Sn", "8d", 0.2038, 0, 0.6345]], "relaxed_in": "r²SCAN", "starting_structure": "a guess, made by putting other elements into another crystal's structure, and relaxing or resizing it with learned potentials"}, "ground_state": {"method": "r²SCAN", "program": "dft", "energy_above_hull_meV_per_atom": 9, "band_gap_eV": 0.0, "band_gap_with_spin_orbit_eV": 0.0, "magnetic_order": "none"}, "notes_on_the_results": {"notes": ["HSE06 with spin–orbit coupling wasn't run, since so plain a metal would have no gap with it either."]}, "run_times": {"this_property": ["HSE06 single point with band energies (20 atoms, 25 k-points, bands at 12 k-points): 2.8 min on 32 vCPUs (Intel Xeon)."]}}